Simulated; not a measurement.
{"series": "The resistance of grain boundaries in RuAl (CsCl type): the misorientation of the (111) twin, on other planes through [1-10]", "what_changes": "the plane's inclination to (111). A member keeps its usual name, which may be another description of the same boundary.", "about": "These values are gathered from the members' own records, and the series may have further members that aren't given here. A pair of members is compared in the methods that have both. The methods disagree on it if two put it in opposite orders, each by more than any stated margin, and it's otherwise too close to tell if one is within that margin. Signs are counted likewise. A percentage is null where the mean size is within the margin. Agreement between methods doesn't show that they're right.", "quantities": [{"quantity": "the specific resistance at 300 K, in fΩ m²", "methods_and_checks": [{"for": ["Σ3 (111)[1-10] symmetric tilt boundary, at 0°", "Σ3 (441)/(225)[1-10] asymmetric tilt boundary, at 25.2°", "Σ3 (110)/(114)[1-10] asymmetric tilt boundary, at 35.3°", "Σ3 (55-1)/(117)[1-10] asymmetric tilt boundary, at 43.3°", "Σ3 (22-1)/(001)[1-10] asymmetric tilt boundary, at 54.7°", "Σ3 (11-1)/(-1-15)[1-10] asymmetric tilt boundary, at 70.5°", "Σ3 (44-5)/(-2-27)[1-10] asymmetric tilt boundary, at 76.7°", "Σ3 (112)[1-10] symmetric tilt boundary, at 90°"], "about": "Landauer transmission from plane-wave DFT, in r²SCAN, PBEsol and LAK (the meta-GGA of Lebeda, Aschebrock and Kümmel), across one flat, ordered boundary that r²SCAN relaxed from potentials' proposals. The resistance leaves out the perfect crystals' ballistic one. We found no usable measurement of the resistance of a boundary or fault in such a compound. On elemental metals' clean boundaries this method missed its lab check, as in earlier studies, since real polycrystals resisted up to several times as much."}, {"for": ["Σ3 (552)/(112)[1-10] asymmetric tilt boundary, at 19.5°"], "about": "Landauer transmission from plane-wave DFT, in r²SCAN, PBEsol and LDA, across one flat, ordered boundary that r²SCAN relaxed from potentials' proposals. The resistance leaves out the perfect crystals' ballistic one. We found no usable measurement of the resistance of a boundary or fault in such a compound. On elemental metals' clean boundaries this method missed its lab check, as in earlier studies, since real polycrystals resisted up to several times as much."}], "members": [{"member": "Σ3 (111)[1-10] symmetric tilt boundary, at 0°", "r²SCAN": 1.5, "PBEsol": 1.49, "LAK": 1.53}, {"member": "Σ3 (552)/(112)[1-10] asymmetric tilt boundary, at 19.5°", "note": "In PBEsol and LDA: the program warned of lost moment.", "r²SCAN": 1.61, "PBEsol": 1.52, "LDA": 1.51}, {"member": "Σ3 (441)/(225)[1-10] asymmetric tilt boundary, at 25.2°", "note": "In the transmission's longer slab r²SCAN leaves a force of 0.12 eV/Å on a relaxed atom.", "r²SCAN": 1.49, "PBEsol": 1.41, "LAK": 1.58}, {"member": "Σ3 (110)/(114)[1-10] asymmetric tilt boundary, at 35.3°", "r²SCAN": 1.34, "PBEsol": 1.29, "LAK": 1.39}, {"member": "Σ3 (55-1)/(117)[1-10] asymmetric tilt boundary, at 43.3°", "r²SCAN": 1.53, "PBEsol": 1.45, "LAK": 1.61}, {"member": "Σ3 (22-1)/(001)[1-10] asymmetric tilt boundary, at 54.7°", "r²SCAN": 1.75, "PBEsol": 1.62, "LAK": 1.91}, {"member": "Σ3 (11-1)/(-1-15)[1-10] asymmetric tilt boundary, at 70.5°", "r²SCAN": 1.11, "PBEsol": 1.06, "LAK": 1.17}, {"member": "Σ3 (44-5)/(-2-27)[1-10] asymmetric tilt boundary, at 76.7°", "r²SCAN": 1.57, "PBEsol": 1.49, "LAK": 1.66}, {"member": "Σ3 (112)[1-10] symmetric tilt boundary, at 90°", "r²SCAN": 0.655, "PBEsol": 0.622, "LAK": 0.698}], "agreement": {"margin": 0.02, "all methods": {"on_each_member's_sign": {"agree": 9, "disagree": 0}, "on_each_pair's_order": {"agree": 33, "disagree": 2, "too_close_to_tell": 1}}, "PBEsol against r²SCAN": {"on_each_member's_sign": {"agree": 9, "disagree": 0}, "on_each_pair's_order": {"agree": 33, "disagree": 1, "too_close_to_tell": 2}, "mean_difference": -0.067, "mean_absolute_difference_as_percent_of_the_mean_size": 4.8, "mean_absolute_difference_in_changes_between_members_as_percent_of_their_mean_size": 11.6}, "LAK against r²SCAN": {"on_each_member's_sign": {"agree": 8, "disagree": 0}, "on_each_pair's_order": {"agree": 27, "disagree": 0, "too_close_to_tell": 1}, "mean_difference": 0.0754, "mean_absolute_difference_as_percent_of_the_mean_size": 5.5, "mean_absolute_difference_in_changes_between_members_as_percent_of_their_mean_size": 12.2}}}]}